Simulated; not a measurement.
{"fragment": "CH3NCH2", "formula": "C2H5N", "covered_by": "Si*, 20 in the cell, or 12.6 a nm²", "face": "MnP-type RhSi(011)", "about": "Part of a network of reactions for the thermal atomic layer deposition of RhSi on itself. The slab was cut from the crystal at rev-vdW-DF2's lattice (a = 5.570, b = 3.107, c = 6.393 Å), and is 7.0 Å thick, with its lowest 50% of atoms held and Si outermost. In rev-vdW-DF2 it had the lowest surface energy of 38 endings of 9 low-index faces that aren't polar, each in its smallest cell, at chemical potentials midway between those of the film's equilibria with its two neighbouring solids. In rev-vdW-DF2's tests of this slab with Cl, CO and an adatom, a finer k-mesh than the energies' moved an energy of adsorption by up to 0.02 eV (1.2%), and more held layers by 0.05 eV (3.8%), where the percentages are of those energies' mean size. The film is taken to be this form of the crystal, though it may grow in another, or be amorphous.", "method": "Plane-wave PAW DFT in our DFT code. rev-vdW-DF2 made the structures and vibrations, from starts that learned potentials proposed, and r²SCAN+rVV10, optB88-vdW and RPBE are single points on those structures. optB88-vdW is close kin to rev-vdW-DF2, so their agreement shows little. RPBE has no dispersion, so it binds large fragments too weakly, to the slab and to each other. A star marks what is adsorbed. Energies are electronic, with no zero-point energy unless they say so. PET-MAD ran with D3 dispersion. The slab is Rh48Si48, with its lowest 48 atoms held, in a cell of 1.58 nm² by 25 Å, with a dipole correction. Its k-mesh is 2×2 shifted for structures and 2×2 shifted for energies, which are extrapolated from a Gaussian smearing of 0.2 eV. Each energy had a search for lower electronic states. rev-vdW-DF2's also tested for a magnet, and the other methods have spin only where it found one. In a bond or a structure the slab's atoms are marked (s) and the layer's (l), and z is from the slab's highest atom under the layer alone. Atoms count as bonded within 1.22 times the sum of their covalent radii plus 0.1 Å, and hollows of different stacking aren't told apart. Wavenumbers are with the slab held still, so by the reduced mass the stretch of a bond to one of its atoms is too low, by up to about half where that atom is much the lighter. The layer is held still too, so the stretch of a heavy atom's bond to one of its light atoms can be several times too low. The layer serves as the surface. Its atoms stay near their places in the lowest arrangement found in which all touch the slab, and none of the slab's moves by over about 1.8 Å. Each energy is taken against that layer alone. Whatever the equation names is added to the whole layer. Whether such a layer would form, or last at a process's temperature, isn't tested here.", "the_layer_alone_in_rev-vdW-DF2": {"copies_by_their_bonds": {"Si to 2 Rh and 1 Si": 8, "Si to 1 Rh and 1 Si": 7, "Si to 1 Si": 3, "Si to 2 Rh": 1, "Si to 1 Rh and 2 Si": 1}, "contacts_of_bonding_length_between_copies": {"Si–Si": 27}}, "known_errors": ["Against 9 binding energies of H, O and small molecules on Ru, Rh and Ir, derived from measurements, the mean absolute error was 0.33 eV (29% of the mean size) in rev-vdW-DF2, 0.49 (43%) in r²SCAN+rVV10, 0.33 (29%) in optB88-vdW and 0.29 (25%) in RPBE. In rev-vdW-DF2, all of them were too strong. RPBE's error is mostly that of NH₃ and two alkanes, which it binds too weakly or not at all. In rev-vdW-DF2, 7 differences between them of over 0.2 eV (0.61 on average) were 25% off, and 100% had the right sign. So rev-vdW-DF2 missed our pass mark (0.2 eV and 25%, with differences under 50% off and 85% right in sign). Trends between faces are barely tested. No measured case had a halogen, a precursor or a large ligand, or was on Mo or a compound.", "That check is of clean faces. Among spectators only two values were checked, water's binding among O on Ru and CO's barrier to burning among O on Rh (with 0.44 of a layer, against the measured 0.5), and the mean absolute error was 0.18 eV (20% of the mean size) in rev-vdW-DF2, 0.33 (37%) in r²SCAN+rVV10, 0.18 (21%) in optB88-vdW and 0.27 (30%) in RPBE. These are too few for a pass.", "A lower arrangement may exist. A fragment that is no step's reactant has seldom had such a start.", "Of 161 random states and tops on covered faces, a search twice as long from another seed found one lower by over 0.1 eV for 29 (18%), by 1.12 eV at most, and only a higher one for 25. It found one for 1 of the 2 that had none.", "In 14 random cases with no spin in the narrower cells, VASP's r²SCAN+rVV10 gave the saddles' heights over their two ends within 0.008 eV of this program's on average (1.0% of their mean size), and 0.04 eV at worst."], "search": "The learned potential PET-MAD relaxed 112 starts, and then 64 changes to the lowest. Another learned potential relaxed the lowest again, with more starts. DFT relaxed 4 of the proposed structures.", "reaction": "CH3NCH2(g) → CH3NCH2*", "its_energy_eV": {"covered": {"rev-vdW-DF2": -2.18, "r²SCAN+rVV10": -2.44, "optB88-vdW": -2.14, "RPBE": -0.89, "range": "1.55 eV, 81% of their mean size (0.30 eV without RPBE)", "signs": "agree"}, "clean": {"rev-vdW-DF2": -1.48, "r²SCAN+rVV10": -1.65, "optB88-vdW": -1.5, "RPBE": -0.75}}, "rise_from_the_clean_face_eV": {"rev-vdW-DF2": -0.7, "r²SCAN+rVV10": -0.79, "optB88-vdW": -0.64, "RPBE": -0.14, "range": "0.65 eV, 115% of their mean size (0.15 eV without RPBE)", "signs": "agree"}, "in_rev-vdW-DF2": {"bonded": "C to 1 Si; N to 2 Si", "bonded_on_the_clean_face": "N to 1 Si", "bonds_to_the_slab_Å": {"C1–Si(s)": [1.98], "N4–Si(l)": [1.9, 1.91]}, "own_bonds_Å": {"C1–H2": 1.1, "C1–H3": 1.1, "C1–N4": 1.48, "N4–C5": 1.49, "C5–H6": 1.1, "C5–H7": 1.1, "C5–H8": 1.1}, "bader_charge_e": -1.51, "bader_charges_e": {"C1": -0.36, "H2": 0.01, "H3": 0.01, "N4": -1.54, "C5": 0.27, "H6": 0.03, "H7": 0.03, "H8": 0.03}, "work_function_eV": {"the_layer_alone": 4.66, "with_it": 4.37}, "structure_Å": "C1 0.00 0.00 2.05; H2 0.86 0.52 2.52; H3 -0.06 -1.00 2.51; N4 -1.23 0.76 2.36; C5 -1.47 0.91 3.82; H6 -2.37 1.51 3.99; H7 -1.60 -0.09 4.27; H8 -0.60 1.41 4.28; Si(s) 0.12 -0.05 0.08; Si(l) -0.87 2.40 1.48; Si(l) -2.59 -0.21 1.43"}, "doubts": ["Some of these results are doubtful; see the notes after them."], "notes_on_the_results": {"doubts": ["CH3NCH2* moves distant atoms of the slab or the layer by up to 0.45 Å, so its energy may include a change of the face itself."]}, "run_times": ["a search for a fragment's layers with the learned potential PET-MAD (132 atoms): 6,828 s on 16 vCPUs (AMD EPYC).", "anneals by molecular dynamics, and relaxations with a learned potential, and not DFT (116 atoms): 104 s on one shared H100.", "relaxations with a learned potential, and not DFT, 2 runs (116 to 124 atoms): 1 to 13 s each on one shared H100.", "rev-vdW-DF2 relaxation of a slab in our DFT code, 9 runs (116 to 124 atoms): 104 to 434 s each on 16 vCPUs (AMD EPYC, Intel Xeon).", "rev-vdW-DF2 single point on a slab in our DFT code, with a search for lower electronic states, 4 runs (116 to 124 atoms): 42 to 581 s each on 16 vCPUs (AMD EPYC, Intel Xeon).", "a search for a fragment's poses with the learned potential PET-MAD (124 atoms): 1,636 s on 16 vCPUs (Intel Xeon).", "r²SCAN+rVV10 single point on a slab in our DFT code, with a search for lower electronic states, 2 runs (116 to 124 atoms): 243 to 409 s each on 16 vCPUs (AMD EPYC, Intel Xeon).", "optB88-vdW single point on a slab in our DFT code, with a search for lower electronic states, 2 runs (116 to 124 atoms): 49 to 60 s each on 16 vCPUs (AMD EPYC, Intel Xeon).", "RPBE single point on a slab in our DFT code, with a search for lower electronic states, 2 runs (116 to 124 atoms): 36 to 41 s each on 16 vCPUs (AMD EPYC, Intel Xeon).", "rev-vdW-DF2 force constants of an adsorbate by finite differences in our DFT code, 2 runs (124 atoms): 478 to 535 s each on 16 vCPUs (AMD EPYC)."]}